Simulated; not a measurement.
{"formula": "NaLi2NpS4", "space_group": "I-4m2", "property": "effective masses", "method": {"name": "r²SCAN without spin–orbit coupling or phonons, as the bare bands' conductivity masses, averaged over each edge's carriers at 300 K", "program": "The DFT code and BoltzTraP2 26.3.1"}, "notes": ["A carrier's mass is the harmonic mean over directions.", "The distance to the next band is the least at one k-point, among the states within 0.1 eV of the edge.", "The masses are averaged over magnetic domains.", "The moments are held in their order, which a real crystal may have lost at 300 K. Another order, even of nearly the same energy, can halve or double a heavy mass.", "In reality an actinide's 5f bands are much changed by spin–orbit coupling and by correlation, which are left out, so the figures for any edge that is made of them are only a rough guide.", "The remaining notes are on the crystal's structure and ground state.", "A partly filled 5f shell has several states in r²SCAN, and a calculation can end in one that is up to 0.1 eV per atom above the lowest, with another gap and another ranking of the magnetic orders.", "The ground state's moments on neptunium are the spins alone, without the orbital moments that spin–orbit coupling brings. The real moments on neptunium, and their order, may be quite different, or they may vanish.", "r²SCAN puts the filled 5f levels of neptunium too high and the empty ones too low, so the real gap may be much wider than r²SCAN's.", "With spin–orbit coupling a gap in r²SCAN is usually too narrow, so it needn't be nearer the real one than the gap without.", "r²SCAN can choose the wrong magnetic order, or give one to a crystal that really has none."], "caution": "Some of these results are doubtful; see the notes after them.", "structure": {"cell": {"a": 5.427, "c": 10.816}, "sites": [["Na", "2a", 0, 0, 0], ["Li", "2b", 0, 0, 0.5], ["Li", "2c", 0, 0.5, 0.25], ["Np", "2d", 0, 0.5, 0.75], ["S", "4e", 0, 0, 0.2591], ["S", "4f", 0, 0.5, 0.5207]], "relaxed_in": "r²SCAN", "starting_structure": "a calculated one from the Alexandria database"}, "values": {"electron_mass_mₑ": 3.7, "electron_masses_by_direction_mₑ": {"in the ab plane": 3.3, "along c": 4.6}, "electron_density_of_states_mass_mₑ": 5.8, "effective_density_of_conduction_states_at_300_K_per_cm3": 3.5e+20, "distance_to_the_next_conduction_band_of_its_spin_eV": 0.02, "hole_mass_mₑ": 3.4, "hole_masses_by_direction_mₑ": {"in the ab plane": 2.7, "along c": 6.6}, "hole_density_of_states_mass_mₑ": 4.3, "effective_density_of_valence_states_at_300_K_per_cm3": 2.2e+20, "distance_to_the_next_valence_band_of_its_spin_eV": 0.16}, "ground_state": {"method": "r²SCAN", "program": "dft", "energy_above_hull_meV_per_atom": 91, "magnetic_order": "antiferromagnetic", "kind_of_order_is_decided_in_this_method": false}, "notes_on_the_results": {"notes": ["Spin–orbit coupling, which is left out, takes much of r²SCAN's gap, so the real masses may be far from these, and even several times lighter.", "The gap of these bands, 0.84 eV, is well under HSE06's, 1.57, so their edges may be other states than the real ones, or have other shapes.", "The magnetic cell is twice as large as the crystal's primitive cell. That folds the bands, so the next band can be the same one, brought from another wavevector.", "The remaining notes are on the crystal's structure and ground state.", "The magnetic order is undecided, since the states that were compared may fill their orbitals differently.", "In its magnetic order, a distortion strains the crystal by up to 0.4%, which is averaged out in the structure that is given."], "on_the_method": {"known_error": "We have no test on magnets or on bands as narrow as its electrons' and holes', whose masses depend strongly on the functional, and whose real carriers often hop as small polarons."}}, "run_times": {"this_property": ["r²SCAN single point with band energies, 6 runs (16 atoms, 120 k-points, spin-polarised): from 57 s (bands at 1 k-point) to 3.0 min (bands at 283 k-points) on 16 vCPUs (Intel Xeon), summing to 13 min.", "BoltzTraP2, band interpolation and Boltzmann transport (16 atoms, 18 bands, 365 irreducible k-points): 9 s on 4 vCPUs (Intel Xeon).", "Together these used 3.4 vCPU-hours."]}}